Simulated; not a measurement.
{"formula": "CuGaOS", "space_group": "P2_1/c", "property": "point defect", "of": {"defect": "O on S's site"}, "method": {"name": "HSE06 supercell at one k-point, with the atoms held where r²SCAN left them after a search in PBEsol, and corrected for its size", "program": "VASP 6.6.1, with our DFT code for the band gap and the permittivities, and pydefect 0.10.1 for the correction"}, "notes": ["Charges from +2 to −2 were calculated, in a supercell of 64 atoms whose images lie 10.5 Å apart. There, at one mean-value k-point, away from Γ, VASP relaxed 17 defect structures with PBEsol, and then, with r²SCAN, the best at each charge that the defect held. A relaxation stops, often at its first step in the second functional, once it is predicted to gain under 4 meV more in the first or 8 meV in the second, and that gain is counted. One that runs out of steps may have up to 50 meV left. The size correction (after Kumagai and Oba) uses a static permittivity of 8.4 to 11.0 by axis, from our DFT code's perturbation theory with r²SCAN. That functional gives this crystal a direct gap of only 0.44 eV, so the permittivity is a rough one, from a coarse k-mesh that avoids the points of high symmetry.", "VASP then ran HSE06 on one of the defect's structures and on the perfect cell, with the atoms held. Those are the states that were stable in r²SCAN or might become so, and the hybrid hasn't tested any other charge. The valence-band top is the perfect cell's highest level, moved by r²SCAN's step from its k-point to the true top, and the gap of 1.3 eV is HSE06's by our DFT code.", "An electron that might trap itself beside it wasn't sought. Only the nearest neighbours are listed, so longer bonds may be left out.", "The remaining notes are on the crystal's structure and ground state.", "r²SCAN puts Cu's and Ag's filled d levels too high, so such a compound's gap is typically 0.6 to 1.1 eV too narrow, and can close."], "structure": {"cell": {"a": 8.685, "b": 5.255, "c": 5.884, "beta": 86.36}, "sites": [["Cu", "4e", 0.0231, 0.2452, 0.4938], ["Ga", "4e", 0.3911, 0.0846, 0.6725], ["O", "4e", 0.468, 0.1907, 0.3785], ["S", "4e", 0.1461, 0.5139, 0.2384]], "relaxed_in": "r²SCAN", "starting_structure": "a calculated one from the Open Quantum Materials Database"}, "values": {"host_band_gap_eV": 1.34, "stable_charges": [0], "transition_levels": []}, "ground_state": {"method": "r²SCAN", "program": "our DFT code", "energy_above_hull_meV_per_atom": 90, "magnetic_order": "none"}, "notes_on_the_results": {"notes": ["The defect is neutral at every Fermi level, with no level found in the gap. No positive state was found to be stable in the gap. No negative state was found to be stable in the gap.", "Counting from the valence-band top, the study from r²SCAN's energies, in the same gap, has no level in the gap.", "At a charge of 0, it has 1 Ga at 1.78 Å and 2 Cu at 1.99 Å, where S had 1 Ga at 2.20 Å and 4 Cu at 2.28 to 2.44 Å (of which 2 Cu are now 3.02 Å away)."], "on_the_method": {"known_error": "This sort of defect wasn't checked systematically, but donors' levels deeper than 0.1 eV were 0.3 eV from measured ones on average, and anion vacancies' 0.5 eV."}}, "run_times": {"this_property": ["Our DFT code, r²SCAN single point (16 atoms, 36 k-points): 6 s on 4 vCPUs (AMD EPYC 9R45).", "Our DFT code, HSE06 single point (16 atoms, 75 k-points): 1.7 min on 16 vCPUs (Intel Xeon).", "Our DFT code, r²SCAN single point with band energies (16 atoms, 80 k-points, bands at 4 k-points): 20 s on 4 vCPUs (Intel Xeon).", "Our DFT code, r²SCAN DFPT permittivity and Born charges with their ground state (16 atoms, 32 k-points): 90 s on 16 vCPUs (AMD EPYC).", "Our DFT code, r²SCAN DFPT Γ-point phonons with their ground state (16 atoms, 32 k-points): 19 min on 16 vCPUs (Intel Xeon).", "pydefect, finite-size charge corrections, 14 runs: 2 to 5 s each on 4 vCPUs (AMD EPYC), summing to 46 s.", "Its runs, timed or not, include those on the perfect crystal, and the semilocal search for the defect's structures."]}}